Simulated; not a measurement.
{"formula": "GdIn", "space_group": "Pmmm", "property": "plasma frequency and Fermi velocity", "method": {"name": "r²SCAN", "program": "The DFT code and BoltzTraP2 26.3.1", "known_error": "In our tests on 28 metals, its plasma frequencies missed the measured ones by 13% in the median and were mostly too high, most of all in the magnets Fe and FeSn, at 1.7 and 2.6 times the measured."}, "notes": ["BoltzTraP2 interpolated the bands from 2086 irreducible k-points. The sums over the Fermi surface are at 300 K, without spin–orbit coupling. The plasma frequency is Drude's, unscreened. All electrons are taken to have one mean free path λ, which isn't calculated. Correlations that make electrons heavier are left out.", "These are the figures of the magnetic order that is given, and can change much with that order.", "The remaining notes are on the crystal's structure and ground state.", "r²SCAN can choose the wrong magnetic order in a metal."], "values": {"plasma_frequency_eV": 3.73, "rms_fermi_velocity_1e5_m_per_s": 4.89, "resistivity_times_mean_free_path_1e-16_ohm_m2": 19.9, "lowest_plasma_frequency_eV": 2.35, "highest_plasma_frequency_eV": 4.34, "resistivity_times_mean_free_path_along_best_axis_1e-16_ohm_m2": 14.6, "resistivity_times_mean_free_path_along_worst_axis_1e-16_ohm_m2": 43.9}, "structure": {"cell": {"a": 3.412, "b": 3.481, "c": 4.53}, "sites": [["Gd", "1a", 0, 0, 0], ["In", "1h", 0.5, 0.5, 0.5]], "relaxed_in": "r²SCAN", "starting_structure": "a calculated one from the Materials Project"}, "ground_state": {"method": "r²SCAN", "program": "dft", "energy_above_hull_meV_per_atom": 0, "magnetic_order": "antiferromagnetic"}, "notes_on_the_results": {"notes": ["The plasma frequency is 4.34 eV along a, 4.16 along b and 2.35 along c, with a root mean square of 3.73. On their own k-mesh, these sums have 0.60 states per eV and atom at the Fermi level.", "The resistivity times λ is 14.6 × 10⁻¹⁶ Ω m² along a, 16.8 along b and 43.9 along c, with a harmonic mean of 19.9.", "The remaining notes are on the crystal's structure and ground state.", "The crystal's structure is within 0.1 Å of space group P4/mmm.", "The crystal's relaxation began in space group P4/mmm with 2 atoms in the primitive cell, and didn't keep that symmetry."]}, "run_times": {"this_property": ["r²SCAN single point with band energies, 8 runs (4 atoms, 1,960 k-points, spin-polarised): from 14 s (bands at 138 k-points) to 30 s (bands at 800 k-points) on 16 vCPUs (AMD EPYC), summing to 3.1 min.", "BoltzTraP2, band interpolation and Boltzmann transport, 4 runs (4 atoms, 8 bands): from 10 s (138 irreducible k-points) to 30 s (2,086 irreducible k-points) on 4 vCPUs (Intel Xeon), summing to 66 s.", "Together these used 53 vCPU-minutes."]}}